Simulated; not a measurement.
{"formula": "C10H4O4Pb", "space_group": "P-1", "property": "refractive index and optical absorption", "method": {"name": "r²SCAN+rVV10 by independent particles, moved to HSE06's gap, without excitons, local fields, phonons or spin–orbit coupling", "program": "dft", "known_error": "In our tests on 54 crystals with direct gaps over 1.2 eV, it missed the refractive index measured below the gap by 3% on average, while Abbe numbers were about a quarter too high, and absorption near the edge was often only half the measured."}, "notes": ["Local fields would lower the index and the absorption most for light polarised perpendicular to its layers. In our tests on four layered semiconductors, that index less the one within the layers was 0.2 to 0.6 too high, so a large birefringence may be half the real one, and a small one many times too small or of the wrong sign. If p, d or f levels of Pb form a band edge, spin–orbit coupling mixes them, which can brighten a weak or forbidden transition, though not one that parity forbids, and can shrink the spread between polarisations.", "The onsets share the error of HSE06's gap. In our tests on 150 semiconductors to which it gave 1 to 4 eV, HSE06 missed the measured gap by 0.3 eV on average, and was up to about 1 eV too narrow in ionic ones.", "The remaining notes are on the crystal's structure and ground state.", "The gap in r²SCAN+rVV10 is typically 20 to 30% too narrow, by our tests."], "structure": {"cell": {"a": 9.403, "b": 9.969, "c": 10.1, "alpha": 101.47, "beta": 91.79, "gamma": 108.52}, "sites": [["Pb", "2i", 0.0615, 0.4695, 0.1804], ["Pb", "2i", 0.2797, 0.901, 0.0485], ["H", "2i", 0.0004, 0.0392, 0.8233], ["H", "2i", 0.1717, 0.54, 0.5367], ["H", "2i", 0.1947, 0.2649, 0.5186], ["H", "2i", 0.2563, 0.8594, 0.5399], ["H", "2i", 0.2542, 0.3668, 0.9755], ["H", "2i", 0.442, 0.794, 0.2611], ["H", "2i", 0.518, 0.1403, 0.2693], ["H", "2i", 0.492, 0.3869, 0.293], ["C", "2i", 0.0202, 0.2775, 0.7245], ["C", "2i", 0.0632, 0.0453, 0.7354], ["C", "2i", 0.0856, 0.1615, 0.6724], ["C", "2i", 0.0875, 0.8083, 0.7493], ["C", "2i", 0.1222, 0.9358, 0.6857], ["C", "2i", 0.1745, 0.1724, 0.565], ["C", "2i", 0.2099, 0.9448, 0.5773], ["C", "2i", 0.241, 0.0662, 0.5194], ["C", "2i", 0.2539, 0.5545, 0.4652], ["C", "2i", 0.2996, 0.6139, 0.8866], ["C", "2i", 0.3369, 0.3815, 0.903], ["C", "2i", 0.3424, 0.0861, 0.4182], ["C", "2i", 0.3485, 0.5724, 0.386], ["C", "2i", 0.3657, 0.1512, 0.9351], ["C", "2i", 0.3723, 0.5016, 0.8447], ["C", "2i", 0.4071, 0.2776, 0.8689], ["C", "2i", 0.4339, 0.1116, 0.3372], ["C", "2i", 0.4548, 0.5885, 0.2883], ["C", "2i", 0.4784, 0.5184, 0.7509], ["C", "2i", 0.491, 0.7094, 0.2285], ["O", "2i", 0.0457, 0.3845, 0.6677], ["O", "2i", 0.0555, 0.731, 0.1746], ["O", "2i", 0.0696, 0.8266, 0.8754], ["O", "2i", 0.0701, 0.6853, 0.6758], ["O", "2i", 0.1778, 0.579, 0.9441], ["O", "2i", 0.2745, 0.1454, 0.0231], ["O", "2i", 0.3624, 0.7396, 0.8695], ["O", "2i", 0.4232, 0.0509, 0.8979]], "relaxed_in": "r²SCAN+rVV10", "starting_structure": "a measured one from the Crystallography Open Database"}, "values": {"refractive_index_at_long_wavelengths": 1.92, "electronic_permittivity": 3.68, "refractive_index_at_589_nm": 1.99, "refractive_index_at_589_nm_by_polarisation": {"at 50° from a": 1.67, "at 6° from b": 2.03, "at 39° from c": 2.22}, "birefringence_at_long_wavelengths": 0.482, "birefringence_at_589_nm": 0.55, "abbe_number": 17, "onset_of_direct_absorption_at_1_per_μm_eV": 3.92, "onset_above_band_gap_eV": 0.11, "onset_of_direct_absorption_at_10_per_μm_eV": 4.13, "direct_absorption_at_589_nm_per_μm": 0, "efficiency_of_an_ideal_solar_cell_0.5_μm_thick_by_direct_absorption_percent": 0.1}, "ground_state": {"method": "r²SCAN+rVV10", "program": "dft", "energy_above_hull_meV_per_atom": 287, "magnetic_order": "none"}, "notes_on_the_results": {"notes": ["Every transition is moved up by 0.74 eV, which makes the least direct gap 3.88 eV, as in HSE06. The band gap in HSE06 is 3.82 eV, and without phonons nothing is absorbed between the two.", "The transition across r²SCAN+rVV10's least direct gap, at Γ, is forbidden or nearly so: its Kane energy 2|p|²/m is under 0.01 eV. The first transition at that point whose mean Kane energy is 1 eV or more lies 0.70 eV higher.", "Some polarisation reaches 1 per μm at 3.90 eV, and at 4.07 eV all of them do, a spread of 0.17 eV. The first polarisation lies along b and the last at 36° from a, 89° apart.", "Up to 11 eV, the mean ε₂, smoothed by 0.1 eV, has peaks of 4.8 at 5.1 eV, 3.0 at 6.6 eV and 3.2 at 8.0 eV."]}, "run_times": {"this_property": ["HSE06 single point with band energies (76 atoms, 8 k-points, bands at 4 k-points): 47 s on 32 vCPUs (Intel Xeon).", "r²SCAN+rVV10 single point with independent-particle optics (76 atoms, 3×3×3 k-mesh, 364 bands, k·p interpolation between the k-points): 3.4 min on 16 vCPUs (Intel Xeon).", "r²SCAN+rVV10 single point with independent-particle optics (76 atoms, 3×3×3 k-mesh, 1 k-point for the optics, 111 empty bands): 43 s on 16 vCPUs (AMD EPYC).", "Together these used 91 vCPU-minutes."]}}